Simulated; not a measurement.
{"formula": "CaLaPd2Al4", "space_group": "Amm2", "property": "orbital make-up of the electronic states", "method": {"name": "r²SCAN, with Löwdin's projections of the states", "program": "our DFT code", "known_error": "In our tests on 61 crystals, our DFT code and VASP agreed within 0.05 eV on a centre and 1 point on a share nine times in ten, but another choice of orbitals often changes a share by 10 to 60% of itself, and typically moves a centre by 0.1 eV, or by 0.3 for an early metal's d and 0.7 for a metal's p."}, "notes": ["Our DFT code projects the states on free atoms' orbitals, made orthogonal by Löwdin's method, and our own script averages over energy, so counts and shares are approximate.", "A shell's centre is the mean energy of the middle 80% of its filled states, over all its element's atoms, and its marks are the means around their 10% and 90% points. Its count includes its share of the bonds, so a formally empty shell has one too.", "Energies are from the Fermi level, and states are counted down to −12 eV, or −17 for La 5d and Al 3p. A shell may have gaps between its marks, so its centre is a mean and needn't be a level. Weight in a distant band can pull a mark far out, and the centre too.", "Densities of states are of both spins, and are converged to about 5%, except beside narrow peaks and in dips. Those at the Fermi level are averaged over about 0.1 eV, so beside a steep edge they take in its tail.", "The rest of the states lies in shells that aren't named, such as most elements' outer s, or in no orbital, as between the atoms. Most metals' empty p shells aren't projected on, so their neighbours' counts and shares take in part of that weight.", "The empty d shell of Ca is projected on for the shares, and not for the counts.", "The d shells of Ca and La are wide enough to take in part of the neighbours' states, so their weight in the filled states and at the Fermi level can be too high.", "The f shell of La is empty in the free atom, so its count is mixed in from other states, and its weight in the filled states and at the Fermi level depends much on the projection."], "structure": {"cell": {"a": 7.231, "b": 4.236, "c": 10.919}, "sites": [["Ca", "2a", 0, 0, 0], ["La", "2b", 0.5, 0, 0.1093], ["Pd", "2a", 0, 0, 0.2718], ["Pd", "2b", 0.5, 0, 0.8352], ["Al", "4c", 0.1898, 0, 0.7243], ["Al", "4c", 0.3053, 0, 0.3884]], "relaxed_in": "r²SCAN", "starting_structure": "a calculated one from the Open Quantum Materials Database"}, "values": {"filled_shells": {"La 5d": {"electrons_per_atom": 2.2, "centre_eV": -2.14, "lower_mark_eV": -5.8, "upper_mark_eV": -0.2}, "La 4f": {"electrons_per_atom": 0.2, "centre_eV": -1.77, "lower_mark_eV": -4.6, "upper_mark_eV": -0.2}, "Pd 4d": {"electrons_per_atom": 9.3, "centre_eV": -3.96, "lower_mark_eV": -5.2, "upper_mark_eV": -2.7}, "Al 3p": {"electrons_per_atom": 2.3, "centre_eV": -2.6, "lower_mark_eV": -6.1, "upper_mark_eV": -0.4}}, "states_at_the_fermi_level_per_eV_per_atom": 0.56, "mean_states_per_eV_per_atom_in_ranges_from_the_fermi_level": {"−1.5 to 0 eV": 0.51, "−0.3 to 0 eV": 0.57, "0 to 0.3 eV": 0.5, "0 to 1.5 eV": 0.39}, "shares_at_the_fermi_level_percent": {"Al 3p": 44, "La 5d": 26, "Ca 3d": 9, "Pd 4d": 6, "La 4f": 2, "the rest": 14}, "states_at_the_fermi_level_per_eV_per_atom_of_its_element": {"Ca 3d": 0.4, "La 5d": 1.17, "La 4f": 0.07, "Pd 4d": 0.14, "Al 3p": 0.49}}, "ground_state": {"method": "r²SCAN", "program": "our DFT code", "energy_above_hull_meV_per_atom": 19, "magnetic_order": "none"}, "notes_on_the_results": {"notes": ["Within 1.5 eV of the Fermi level the density of states, per eV and atom and averaged over about 0.1 eV, is highest (0.61) at the upper end of that range. Within 1.5 eV of the Fermi level it is lowest (0.22) at +0.75 eV."]}, "run_times": {"this_property": ["Our DFT code, r²SCAN single point with density of states, 2 runs (8 atoms, 405 k-points, 2,601-point k-mesh for the density of states): 35 s each on 16 vCPUs (AMD EPYC).", "Of these, the runs added for the analysis of the shells (methods run: r²SCAN) used 9.3 vCPU-minutes.", "Of these, the runs added for the analysis of the Fermi level (methods run: r²SCAN) used 9.3 vCPU-minutes.", "A calculation may also rest on runs that weren't added for it."]}}